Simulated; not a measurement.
{"step": "Si3H8* → SiH3SiH2SiH2* + H*", "covered_by": "Cl*, 10 in the cell, or 8.5 a nm²", "face": "CoSi(100)", "about": "Part of a network of reactions for the thermal atomic layer deposition of CoSi on itself. The slab was cut from the crystal at rev-vdW-DF2's lattice (a = 4.419 Å), and is 7.5 Å thick, with its lowest 50% of atoms held and Co and Si outermost. In rev-vdW-DF2 it had the lowest surface energy, by only 1 to 3%, of 29 endings of 6 low-index faces that aren't polar, each in its smallest cell, at chemical potentials midway between those of the film's equilibria with its two neighbouring solids. In rev-vdW-DF2's tests of this slab with Cl, CO and an adatom, a finer k-mesh than the energies' moved an energy of adsorption by up to 0.008 eV (0.5%), a wider cell (where the site was the same) by 0.005 eV (0.3%), and more held layers by 0.01 eV (0.7%), where the percentages are of those energies' mean size. The clean slab has no moment in rev-vdW-DF2, but r²SCAN+rVV10 has a magnetic state that is 20 meV an atom lower, which isn't used.", "method": "Plane-wave PAW DFT in our DFT code. rev-vdW-DF2 made the structures and vibrations, from starts that learned potentials proposed, and r²SCAN+rVV10, optB88-vdW and RPBE are single points on those structures. optB88-vdW is close kin to rev-vdW-DF2, so their agreement shows little. RPBE has no dispersion, so it binds large fragments too weakly, to the slab and to each other. A star marks what is adsorbed. Energies are electronic, with no zero-point energy unless they say so. PET-MAD ran with D3 dispersion. The slab is Co48Si48, with its lowest 48 atoms held, in a cell of 1.17 nm² by 27.5 Å, with a dipole correction. Its k-mesh is 2×2 shifted for structures and 3×3 for energies, which are extrapolated from a Gaussian smearing of 0.2 eV. Each energy had a search for lower electronic states. rev-vdW-DF2's also tested for a magnet, and the other methods have spin only where it found one. In a bond or a structure the slab's atoms are marked (s) and the layer's (l), and z is from the slab's highest atom under the layer alone. Atoms count as bonded within 1.22 times the sum of their covalent radii plus 0.1 Å, and hollows of different stacking aren't told apart. Wavenumbers are with the slab held still, so by the reduced mass the stretch of a bond to one of its atoms is too low, by up to about half where that atom is much the lighter. The layer is held still too, so the stretch of a heavy atom's bond to one of its light atoms can be several times too low. The layer's copies are spectators, and whatever the equation names is added to them. Every structure has that same count, which stay whole on the slab but are arranged anew, and its energy is taken against the layer alone, as its own search arranged it, which needn't be the lowest way. What is added can squeeze the spectators into the rest of a small cell, which can cost more than on a wide face at this coverage. Only a metal atom that is added, bare or in a complex, may bond to spectators, and not if one of its ligands is their like. Any other bond to one counts as another species, and so as another step. Whether such a layer would form, or last at a process's temperature, isn't tested here. Each reactant and product is at its lowest found, in a cell of its own with the whole layer. But Si3H8* was sought by landing the free molecule, so a lower form may lie behind a barrier. A path may pass through such a form, and the values still count from the given one.", "the_layer_alone_in_rev-vdW-DF2": {"copies_by_their_bonds": {"Cl to 1 Co and 1 Si": 8, "Cl to 1 Si": 2}, "it_rebuilds_the_face": "It moves atoms of the slab by up to about 1.1 Å."}, "search": "The learned potential PET-MAD began 18 scans and 40 guesses with the bonds half made, tried tops in 64 further arrangements of the spectators, and refined the lowest. DFT tried 2 of its lowest paths, and a lower one may exist. Moves between sites, of the spectators too, are taken to be faster than the step.", "known_errors": ["Against 15 barriers of small molecules on Ru, Rh, Ir and NiAl, derived from measurements (three are those of functionals that match molecular beams, one of them RPBE), the mean absolute error was 0.41 eV (46% of the mean size) in rev-vdW-DF2, 0.50 (55%) in r²SCAN+rVV10, 0.35 (39%) in optB88-vdW and 0.16 (18%) in RPBE. On average rev-vdW-DF2 put the 7 from the gas 0.56 eV (77%) too low, the 5 splittings on the surface 0.29 eV (31%) too low and the 3 recombinations 0.28 eV (22%) too high. In rev-vdW-DF2, 29 differences between them of over 0.2 eV (0.87 on average) were 58% off, and 86% had the right sign. So rev-vdW-DF2 missed our pass mark (0.2 eV and 25%, with differences under 50% off and 85% right in sign). RPBE met it. Trends between faces are barely tested. No measured case had a halogen, a precursor or a large ligand, or was on Mo or a silicide.", "That check is of clean faces. Among spectators only two values were checked, water's binding among O on Ru and CO's barrier to burning among O on Rh (with 0.44 of a layer, against the measured 0.5), and the mean absolute error was 0.18 eV (20% of the mean size) in rev-vdW-DF2, 0.33 (37%) in r²SCAN+rVV10, 0.18 (21%) in optB88-vdW and 0.27 (30%) in RPBE. These are too few for a pass.", "A lower arrangement may exist. A fragment that is no step's reactant has seldom had such a start.", "Of 161 random states and tops on covered faces, a search twice as long from another seed found one lower by over 0.1 eV for 29 (18%), by 1.12 eV at most, and only a higher one for 25. It found one for 1 of the 2 that had none.", "In 14 random cases with no spin in the narrower cells, VASP's r²SCAN+rVV10 gave the saddles' heights over their two ends within 0.008 eV of this program's on average (1.0% of their mean size), and 0.04 eV at worst."], "outcome": "The top is a saddle that was converged on DFT's forces, with a negative curvature along its mode. DFT relaxations from its two sides gave the structures before and after it. Those could stop at 0.05 eV/Å, so either may be a shelf and no true minimum.", "top_above_the_reactants_eV": {"covered": {"rev-vdW-DF2": 0.95, "r²SCAN+rVV10": 0.88, "optB88-vdW": 1.23, "RPBE": 1.85, "range": "0.97 eV, 79% of their mean size (0.35 eV without RPBE)"}, "clean": {"rev-vdW-DF2": 0.22, "r²SCAN+rVV10": 0.34, "optB88-vdW": 0.22, "RPBE": 0.21}}, "top_above_the_free_molecule_eV": {"covered": {"rev-vdW-DF2": 0.54, "r²SCAN+rVV10": 0.48, "optB88-vdW": 0.67, "RPBE": 2.08, "range": "1.60 eV, 170% of their mean size (0.19 eV without RPBE)", "signs": "agree"}, "clean": {"rev-vdW-DF2": -3.25, "r²SCAN+rVV10": -3.67, "optB88-vdW": -2.94, "RPBE": -1.89}}, "top_above_the_products_eV": {"covered": {"rev-vdW-DF2": 0.33, "r²SCAN+rVV10": 0.33, "optB88-vdW": 0.32, "RPBE": 0.27, "range": "0.06 eV, 19% of their mean size (0.01 eV without RPBE)"}}, "reaction_energy_eV": {"covered": {"rev-vdW-DF2": 0.62, "r²SCAN+rVV10": 0.54, "optB88-vdW": 0.91, "RPBE": 1.58, "range": "1.04 eV, 114% of their mean size (0.37 eV without RPBE)", "signs": "agree"}}, "rise_of_the_top_from_the_clean_face_eV": {"rev-vdW-DF2": 3.79, "r²SCAN+rVV10": 4.15, "optB88-vdW": 3.61, "RPBE": 3.98, "range": "0.54 eV, 14% of their mean size (0.54 eV without RPBE)", "signs": "agree"}, "rates": {"about": "By transition-state theory, at kT/h over the highest in free energy of the top and the two sides, with no tunnelling, diffusion or count of equivalent paths. Where two fragments meet, a constant is per site, and is to be multiplied by both coverages. The adsorbate's atoms vibrate harmonically on a rigid slab, with imaginary modes and those under 50 cm⁻¹ raised to that, which understates the entropy of what is loosely bound. They leave out the layer's own vibrations and the entropy of its arrangements.", "°C": [200, 300, 400], "forward": {"rev-vdW-DF2_zero_point_change_to_the_top_eV": -0.05, "rev-vdW-DF2_prefactor_over_the_top_at_300_°C_per_s": "1.8e+11", "log10_rate_constant_per_s": {"rev-vdW-DF2": [1.6, 3.3, 4.5], "r²SCAN+rVV10": [2.4, 4.0, 5.1], "optB88-vdW": [-1.4, 0.8, 2.4], "RPBE": [-7.9, -4.6, -2.2], "range": [10.3, 8.6, 7.3], "range_without_RPBE": [3.8, 3.2, 2.7]}}, "backward": {"rev-vdW-DF2_zero_point_change_to_the_top_eV": -0.06, "rev-vdW-DF2_prefactor_over_the_top_at_300_°C_per_s": "2.1e+13", "log10_rate_constant_per_s": {"rev-vdW-DF2": [10.3, 10.9, 11.3], "r²SCAN+rVV10": [10.3, 10.9, 11.3], "optB88-vdW": [10.4, 11.0, 11.4], "RPBE": [11.0, 11.5, 11.8], "range": [0.7, 0.6, 0.5], "range_without_RPBE": [0.1, 0.1, 0.1]}}, "from_the_gas": {"about": "Of an ideal gas that is trapped at every collision, and then either leaves or takes this step, on 15 sites a nm². It assumes a free way to where the path begins, which may be a ready hole in the layer, so the real chance may be orders of magnitude lower.", "collisions_per_site_and_s_at_10_Pa": [8400.0, 7600.0, 7000.0], "log10_chance_per_collision_if_the_way_in_is_free": {"rev-vdW-DF2": [-10.9, -9.8, -8.9], "r²SCAN+rVV10": [-10.2, -9.2, -8.4], "optB88-vdW": [-12.3, -10.9, -9.9], "RPBE": [-27.3, -23.3, -20.4], "range": [17.1, 14.1, 12.0], "range_without_RPBE": [2.1, 1.7, 1.5]}}}, "in_rev-vdW-DF2": {"apart": {"Si3H8*": "it lies clear of the slab", "H*": "H to 2 Co", "SiH3SiH2SiH2*": "Si to 1 Co and 1 Si; H to 1 Co"}, "along_the_path": {"before": {"eV_against_the_top_on_the_structures_mesh": -0.17, "parting_Si8–H10_Å": 1.74, "bonded": "Si to 1 Co; H to 1 Co"}, "top": {"eV_against_the_top_on_the_structures_mesh": 0.0, "parting_Si8–H10_Å": 2.25, "bonded": "Si to 1 Co; H to 1 Co"}, "after": {"eV_against_the_top_on_the_structures_mesh": -0.02, "parting_Si8–H10_Å": 2.5, "bonded": "Si to 1 Co; H to 2 Co"}}, "at_the_top": {"bonds_to_the_slab_Å": {"Si8–Co(s)": [2.37], "H10–Co(s)": [1.55]}, "own_bonds_Å": {"Si1–H2": 1.49, "Si1–H3": 1.5, "Si1–H4": 1.5, "Si1–Si5": 2.35, "Si5–H6": 1.49, "Si5–H7": 1.5, "Si5–Si8": 2.36, "Si8–H9": 1.5, "Si8–H11": 1.49}, "bader_charge_e": 0.02, "bader_charges_e": {"Si1": 1.94, "Si5": 1.28, "Si8": 1.42}, "work_function_eV": {"the_layer_alone": 5.66, "with_it": 5.86}, "wavenumbers_cm-1": "416i 28 52 85 97 118 130 173 231 336 391 406 412 421 477 506 646 655 697 744 844 877 900 914 917 1708 2128 2138 2140 2151 2157 2165 2169", "to_the_nearest_spectators_Å": ["H11–Cl(l) 2.47", "H9–Cl(l) 2.58", "H10–Cl(l) 2.78"], "structure_Å": "Si1 0.00 0.00 4.92; H2 1.47 -0.18 5.10; H3 -0.27 1.41 4.51; H4 -0.68 -0.26 6.23; Si5 -0.80 -1.43 3.23; H6 -2.24 -1.14 3.01; H7 -0.65 -2.87 3.64; Si8 0.80 -0.88 1.59; H9 1.91 -1.69 2.18; H10 2.26 -0.68 -0.10; H11 1.15 0.53 1.95; Co(s) 0.90 -0.94 -0.77; Cl(l) 1.13 2.92 1.34; Cl(l) 3.56 -3.37 1.13; Cl(l) 4.57 -0.42 1.42"}}, "notes": ["Si3H8* is bound differently on the clean face (Si to 1 Co; H to 1 Co (×3); Si to 1 Co and 1 Si (×2)), so the two faces' values are of unlike states.", "The clean face's top is no saddle.", "In RPBE the reactant lies above the free molecule at this structure, so barriers and rates from that state mean little there."], "doubts": ["Some of these results are doubtful; see the notes after them."], "notes_on_the_results": {"doubts": ["Si3H8*, with the layer, moves an atom of the slab by about 1.15 Å, so it doesn't simply lie on the face as that was cut.", "On PET-MAD 45 of 112 starts of Si3H8* broke up, so it may split where it reaches the slab, as most of those starts put it in a ready hole in the layer. Its state is only the lowest that stayed whole.", "In rev-vdW-DF2 2 of 4 starts of Si3H8* on the clean face didn't stay as they were. The lowest of those became SiH3SiH2SiH2* + H*, 0.19 eV above the given state, which may be short-lived.", "On PET-MAD 58 of 112 starts of Si3H8* on the clean face broke up, so it may split as it lands. Its state is only the lowest that stayed whole.", "H*, with the layer, moves an atom of the slab by about 1.17 Å, so it doesn't simply lie on the face as that was cut.", "SiH3SiH2SiH2*, with the layer, moves an atom of the slab by about 1.16 Å, so it doesn't simply lie on the face as that was cut.", "In rev-vdW-DF2 1 of 3 starts of SiH3SiH2SiH2* on the clean face didn't stay as they were. The lowest of those became SiH3SiHSiH2* + H*, 0.14 eV above the given state, which may be short-lived.", "The top, with the layer, moves an atom of the slab by about 1.17 Å, so it doesn't simply lie on the face as that was cut."]}, "run_times": ["a search for a fragment's layers with the learned potential PET-MAD (114 atoms): 3,923 s on 16 vCPUs (AMD EPYC).", "anneals by molecular dynamics, and relaxations with a learned potential, and not DFT (106 atoms): 85 s on one shared H100.", "relaxations with a learned potential, and not DFT (106 atoms): 1 s on one shared H100.", "rev-vdW-DF2 relaxation of a slab in our DFT code, 5 runs (106 atoms): 100 to 177 s each on 16 vCPUs (AMD EPYC, Intel Xeon).", "rev-vdW-DF2 single point on a slab in our DFT code, with a search for lower electronic states, 4 runs (106 to 117 atoms): 41 to 1,283 s each on 16 vCPUs (AMD EPYC, Intel Xeon).", "a search for a fragment's poses with the learned potential PET-MAD (107 atoms): 1,563 s on 16 vCPUs (AMD EPYC).", "a search for a step's saddles with the learned potential PET-MAD, 2 runs (107 to 117 atoms): 1,410 to 2,614 s each on 16 vCPUs (AMD EPYC, Intel Xeon).", "a search for a fragment's poses among spectators with the learned potential PET-MAD (117 atoms): 1,541 s on 16 vCPUs (Intel Xeon).", "rev-vdW-DF2 search for a saddle and its ends in our DFT code, with the learned potential PET-MAD choosing the steps (117 atoms): 627 s on 16 vCPUs (Intel Xeon).", "r²SCAN+rVV10 single point on a slab in our DFT code, with a search for lower electronic states, 2 runs (106 to 117 atoms): 275 to 339 s each on 16 vCPUs (AMD EPYC, Intel Xeon).", "optB88-vdW single point on a slab in our DFT code, with a search for lower electronic states, 2 runs (106 to 117 atoms): 95 to 181 s each on 16 vCPUs (AMD EPYC, Intel Xeon).", "RPBE single point on a slab in our DFT code, with a search for lower electronic states, 2 runs (106 to 117 atoms): 52 to 65 s each on 16 vCPUs (AMD EPYC).", "rev-vdW-DF2 force constants of an adsorbate by finite differences in our DFT code, 2 runs (117 atoms): 421 to 568 s each on 16 vCPUs (AMD EPYC)."]}